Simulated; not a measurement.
{"formula": "Hf3IrN", "space_group": "Cmcm", "property": "Mössbauer parameters", "of": {"nucleus": "193Ir"}, "method": {"name": "r²SCAN", "program": "dft", "known_error": "These runs use's own PAW data, which differ from the ground state's."}, "notes": ["Spin–orbit coupling is left out, which can move the gradients at and beside Hf and Ir. In our tests it moved some heavy elements' by next to nothing, and Bi's in Bi₂Se₃ by over half."], "structure": {"cell": {"a": 3.237, "b": 11.522, "c": 8.749}, "sites": [["Hf", "4c", 0, 0.0535, 0.25], ["Hf", "8f", 0, 0.3693, 0.0575], ["Ir", "4c", 0, 0.745, 0.25], ["N", "4a", 0, 0, 0]], "relaxed_in": "r²SCAN", "starting_structure": "a calculated one from the Alexandria database"}, "values": {"sites": {"Ir": {"isomer_shift_mm_per_s": 1.89, "quadrupole_splitting_mm_per_s": 6.56, "Vzz_1e21_V_per_m2": 40.8, "asymmetry": 0.52, "Vzz_axis": "along a"}}}, "ground_state": {"method": "r²SCAN", "program": "dft", "energy_above_hull_meV_per_atom": 0, "magnetic_order": "none"}, "notes_on_the_results": {"notes": ["The parameters are for atoms at rest. Velocities are for the γ ray of 73 keV. The splitting has the sign of eQVzz, for the ground level's tabulated quadrupole moment Q of +751 mb (Stone, IAEA, INDC(NDS)-0833, 2021).", "By Löwdin's projections in the DFT code, Ir's d orbitals hold 7.91 electrons, and dxy + dx²−y² − (dxz + dyz)/2 − dz² is +0.03, with z along the axis of Vzz. These counts move charge from anions to cations, so they compare only between sites with like neighbours, and to about 0.03 electron. A positive imbalance makes Vzz more positive, but uneven p orbitals, which aren't counted, often outweigh it.", "The isomer shift is against Ir metal, from the density at the nucleus by a straight line that is fitted to the measured shifts of 7 sites. So few sites make the known error itself unsure, and five of them are complex ions, which we calculated in salts of our own choice."]}, "run_times": {"this_property": ["r²SCAN single point with electric field gradients (10 atoms, 2,430 k-points): 73 s on 16 vCPUs (Intel Xeon).", "r²SCAN single point with electric field gradients on a coarser k-mesh as a check (10 atoms, 1,176 k-points): 2.2 min on 4 vCPUs (Intel Xeon).", "r²SCAN single point (10 atoms, 600 k-points): 42 s on 4 vCPUs (AMD EPYC).", "Together these used 31 vCPU-minutes."]}}